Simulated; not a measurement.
{"material": "amorphous SiO₂/largely crystalline HfO₂ with an oxide layer of 50% Eu and 50% Zr", "family": "dipole layers between amorphous silica and largely crystalline hafnia", "design": {"dopant": "Zr", "codopant": "Eu", "share": 50}, "added_cations_1e14_per_cm2": {"Eu": 3.63, "Zr": 3.63}, "method": "Learned potentials made this structure. NEP89 quenched the two films, and PET-MAD relaxed them, and then, with every mass set to 25 u, melted the middle of the stack at 5000 K, held it at 3200 K for 4.5 ps, cooled it to 1400 K in 9 ps and then to 100 K, and relaxed it. r²SCAN in VASP at 420 eV (PAW, Γ point, dipole correction) then relaxed it for up to 12 steps, towards 0.12 eV/Å. Atoms tagged 0 stayed where the potentials put them, and those tagged 2 moved as one body. A threshold shift is the vacuum step of a blank, which is the same stack with a layer of HfO₂, less this stack's. The learned potential is poor for open 4f shells, so it melted Y in place of Eu, and only the DFT relaxation tells the two apart. There Eu is trivalent, with its 4f electrons held in the core, so their levels are left out of the gap. Our DFT code has no PAW file of Eu, Gd or Yb with 4f in the core, so VASP calculated these cells. The undoped ones are our DFT code's.", "check_against_measurements": "This method missed its check: for six elements, differences between mean shifts were 0.32 V off, where 0.25 was allowed and predicting no change gives 0.44. That supports a large change's direction, and not its size. The other quantities are unchecked. No measured shift was compared for Eu. No measured shift was compared for Zr.", "limits": "There is no silicon channel, gate metal or fixed charge, and the layer was put at the interface by hand. The potentials have no explicit long-range electrostatics. PET-MAD's energies favour large dipoles more than r²SCAN's do, so it probably exaggerates differences between layers. The slab's free faces can set its gap. The melt's height is fixed by an assumed volume for each oxide, which the added thickness mostly repeats.", "note": "This is one small glass. Its step scatters from glass to glass by 0.6 to 1.2 V, depending on the layer, so only the mean of many is a prediction. A state's shares are of its weight inside VASP's PAW spheres, and another division would give other shares.", "zero_of_the_shifts": "The blank only adds HfO₂ to HfO₂, which should shift nothing, yet its vacuum step lies 0.26 ± 0.05 V from that of the stack with no layer, for an unknown cause. So the zero of these shifts is unsure by about that much, and those from the blank were mostly more negative than the measured ones.", "threshold_shift_of_all_cells_V": {"mean": -0.274, "standard_error": 0.07, "cells": 127, "mean_from_the_stack_with_no_layer": -0.013}, "r2SCAN": {"vacuum_step_hafnia_less_silica_eV": -1.056, "slab_gap_eV": 3.667, "highest_filled_state_shares": {"O": 0.9, "Si": 0.0, "Hf": 0.1, "Eu": 0.0, "Zr": 0.0}, "lowest_empty_state_shares": {"O": 0.16, "Si": 0.01, "Hf": 0.18, "Eu": 0.07, "Zr": 0.58}, "threshold_shift_V": -0.034, "largest_force_left_eV_per_angstrom": 0.088, "dopants": {"Eu": {"effective_coordination_number": 5.37, "oxygen_bond_angstrom": 2.288, "share_of_its_oxygens_on_Si": 0.45, "share_of_its_oxygens_on_Hf": 0.59}, "Zr": {"effective_coordination_number": 4.43, "oxygen_bond_angstrom": 2.028, "share_of_its_oxygens_on_Si": 0.47, "share_of_its_oxygens_on_Hf": 0.47}}, "Si_O_Si_bridges": 39, "oxygens_on_one_Si": 18, "O_O_bonds": 0}, "structure_from_the_learned_potentials": {"cell_angstrom": [10.5, 10.5, 29.0], "elements": "O O O Si O O Si Si O O O O O O Si O O Si Si O O O Si O O Si Si Si Si O O O Si Si O O O O O O O O O Si O Si O O O O O O Si Si Si O Si O Si O Si O O Si O Si Si O O O O O O O Hf Hf O O O Hf O O O Hf O Hf Hf O O O O Hf O Hf O O Hf O Hf O Hf O O Hf O Hf O O O O O O Hf O O O O Hf Hf Hf O O O O O Hf O Hf O O O Hf Hf Hf O O Hf O Hf O O O O O O O Eu Zr Eu O O O O O Zr Zr O Eu O O O Eu O O Zr O", "tags": "0101010001001100011110011111000000101000011100110011001110000000111100112121111221111222211111112111122221221222211122112221111212112112212211211111111111111111111111", "positions_angstrom": [[1.491, 1.993, 8.66], [2.414, 4.049, 10.278], [9.067, 2.102, 5.154], [2.682, 1.868, 13.975], [9.126, 8.83, 7.312], [1.544, 8.869, 12.186], [10.117, 4.784, 8.036], [3.852, 3.66, 6.323], [1.049, 8.034, 7.378], [4.907, 8.398, 9.993], [8.272, 7.332, 5.311], [5.706, 0.946, 7.881], [7.631, 2.343, 9.384], [0.564, 9.989, 8.949], [5.2, 6.271, 6.938], [8.322, 10.027, 5.116], [3.523, 3.583, 7.883], [0.862, 0.892, 9.643], [3.44, 1.136, 11.235], [0.035, 6.909, 11.585], [8.634, 8.917, 11.682], [2.605, 4.09, 5.411], [10.39, 8.672, 8.314], [1.871, 0.747, 10.925], [6.013, 7.587, 12.49], [9.027, 2.881, 10.036], [0.972, 9.963, 13.233], [6.759, 6.18, 12.1], [1.323, 4.971, 5.785], [8.034, 4.657, 5.508], [4.728, 7.453, 5.932], [4.507, 6.543, 8.385], [7.152, 0.854, 8.632], [3.943, 8.838, 6.228], [2.451, 7.476, 10.089], [4.949, 4.838, 6.233], [9.787, 4.272, 9.566], [9.481, 3.463, 7.332], [6.614, 1.457, 5.435], [8.233, 0.871, 7.413], [0.058, 4.29, 5.046], [7.116, 10.41, 9.959], [4.37, 10.43, 11.636], [3.749, 7.822, 9.07], [1.112, 4.947, 7.413], [1.286, 8.006, 5.766], [9.909, 1.47, 10.071], [3.889, 1.987, 9.938], [4.82, 10.1, 5.801], [6.773, 6.34, 7.199], [8.914, 2.974, 11.674], [9.734, 7.8, 9.468], [9.26, 3.594, 5.714], [5.319, 1.043, 6.291], [2.78, 2.97, 9.166], [8.591, 0.117, 16.417], [0.29, 3.478, 17.122], [9.29, 6.03, 7.396], [9.034, 8.709, 5.687], [0.013, 8.662, 5.038], [8.076, 6.075, 6.315], [2.578, 8.879, 5.377], [1.52, 6.485, 5.288], [8.101, 0.973, 5.79], [6.595, 10.257, 13.243], [1.608, 7.358, 11.549], [9.169, 7.561, 10.967], [2.058, 6.87, 15.553], [3.565, 8.89, 7.807], [4.25, 2.17, 5.895], [10.369, 0.576, 12.841], [6.049, 0.679, 16.533], [7.034, 5.464, 23.256], [9.227, 0.274, 18.99], [4.322, 5.701, 23.356], [3.654, 9.254, 19.343], [7.91, 6.532, 10.957], [2.237, 0.309, 13.832], [8.209, 3.883, 20.351], [4.438, 1.798, 23.395], [8.346, 0.349, 23.398], [10.09, 4.777, 14.045], [7.561, 2.16, 18.144], [7.35, 10.119, 18.091], [3.459, 4.582, 14.265], [7.103, 7.391, 22.569], [1.539, 3.657, 21.787], [5.4, 7.414, 23.789], [0.119, 3.581, 23.375], [7.534, 5.988, 18.746], [8.998, 6.446, 16.187], [1.602, 5.26, 14.559], [6.914, 8.593, 16.112], [9.175, 2.242, 19.501], [8.393, 1.478, 21.136], [1.056, 2.081, 17.539], [9.696, 9.172, 23.191], [3.19, 7.305, 20.084], [10.364, 9.05, 19.164], [8.409, 8.446, 18.221], [8.021, 5.134, 15.182], [8.162, 8.149, 23.962], [8.449, 6.274, 21.425], [9.312, 5.201, 22.95], [5.829, 2.048, 21.962], [5.593, 2.121, 18.999], [2.852, 2.208, 22.314], [5.032, 5.488, 21.541], [3.925, 0.934, 19.121], [2.467, 5.114, 22.793], [3.116, 0.09, 23.555], [8.621, 9.105, 21.48], [6.524, 3.97, 21.808], [1.53, 10.002, 19.833], [3.585, 9.818, 21.274], [5.485, 8.728, 18.466], [10.395, 6.861, 23.435], [4.311, 9.028, 23.025], [3.997, 5.444, 19.732], [7.803, 1.906, 16.026], [4.769, 3.748, 23.87], [5.63, 0.109, 23.516], [8.157, 3.388, 22.854], [2.481, 4.294, 20.087], [6.303, 6.014, 15.872], [9.21, 5.644, 19.673], [5.476, 3.794, 19.96], [9.523, 1.893, 22.732], [4.354, 2.941, 17.608], [0.344, 0.443, 23.343], [6.47, 0.419, 19.769], [6.448, 7.082, 17.57], [6.966, 0.208, 21.89], [2.155, 8.762, 15.845], [6.696, 3.534, 15.599], [3.015, 7.441, 23.251], [1.825, 0.312, 21.822], [1.356, 4.415, 16.383], [1.431, 6.919, 22.044], [5.936, 8.862, 21.622], [0.408, 1.996, 21.071], [0.168, 5.16, 21.38], [0.973, 8.888, 22.158], [4.701, 5.91, 17.923], [3.49, 2.204, 12.554], [3.444, 1.891, 15.386], [3.686, 4.577, 11.958], [5.946, 9.214, 11.379], [9.284, 8.539, 16.008], [0.564, 8.749, 17.307], [0.071, 7.213, 19.92], [2.951, 9.876, 17.395], [10.125, 3.977, 18.557], [8.374, 1.865, 14.059], [9.922, 2.91, 13.439], [2.959, 1.452, 17.383], [7.576, 5.645, 13.386], [8.361, 0.53, 12.057], [5.667, 5.122, 11.607], [2.262, 6.233, 12.536], [1.404, 2.875, 13.902], [4.754, 4.474, 16.055], [0.529, 9.143, 14.594], [9.476, 3.197, 16.137], [5.757, 9.767, 15.038], [3.995, 8.994, 15.047]]}, "structure_after_r2SCAN": {"cell_angstrom": [10.5, 10.5, 29.0], "elements": "O O O Si O O Si Si O O O O O O Si O O Si Si O O O Si O O Si Si Si Si O O O Si Si O O O O O O O O O Si O Si O O O O O O Si Si Si O Si O Si O Si O O Si O Si Si O O O O O O O Hf Hf O O O Hf O O O Hf O Hf Hf O O O O Hf O Hf O O Hf O Hf O Hf O O Hf O Hf O O O O O O Hf O O O O Hf Hf Hf O O O O O Hf O Hf O O O Hf Hf Hf O O Hf O Hf O O O O O O O Eu Zr Eu O O O O O Zr Zr O Eu O O O Eu O O Zr O", "tags": "0101010001001100011110011111000000101000011100110011001110000000111100112121111221111222211111112111122221221222211122112221111212112112212211211111111111111111111111", "positions_angstrom": [[1.491, 1.993, 8.66], [2.356, 4.033, 10.254], [9.067, 2.102, 5.154], [2.877, 1.88, 13.887], [9.126, 8.83, 7.312], [1.706, 8.924, 12.018], [10.117, 4.784, 8.036], [3.852, 3.66, 6.323], [1.049, 8.034, 7.378], [4.917, 8.382, 9.991], [8.272, 7.332, 5.311], [5.706, 0.946, 7.881], [7.665, 2.307, 9.451], [0.564, 9.986, 8.965], [5.2, 6.271, 6.938], [8.322, 10.027, 5.116], [3.523, 3.583, 7.883], [0.896, 0.886, 9.65], [3.554, 1.128, 11.163], [0.092, 6.991, 11.632], [8.587, 8.88, 11.62], [2.605, 4.09, 5.411], [10.39, 8.672, 8.314], [1.96, 0.76, 10.894], [6.084, 7.418, 12.33], [9.072, 2.9, 10.064], [1.156, 9.986, 13.106], [6.902, 6.053, 11.944], [1.323, 4.971, 5.785], [8.034, 4.657, 5.508], [4.728, 7.453, 5.932], [4.507, 6.543, 8.385], [7.152, 0.854, 8.632], [3.943, 8.838, 6.228], [2.456, 7.431, 10.012], [4.949, 4.838, 6.233], [9.808, 4.285, 9.56], [9.481, 3.463, 7.332], [6.614, 1.457, 5.435], [8.233, 0.871, 7.413], [0.058, 4.29, 5.046], [7.14, 10.353, 9.904], [4.504, 10.439, 11.544], [3.763, 7.827, 9.057], [1.112, 4.947, 7.413], [1.286, 8.006, 5.766], [9.953, 1.481, 10.085], [3.931, 2.021, 9.872], [4.82, 10.1, 5.801], [6.773, 6.34, 7.199], [9.022, 3.023, 11.692], [9.813, 7.759, 9.46], [9.26, 3.594, 5.714], [5.319, 1.043, 6.291], [2.766, 2.969, 9.145], [8.844, 0.196, 16.258], [0.63, 3.486, 16.903], [9.29, 6.03, 7.396], [9.034, 8.709, 5.687], [0.013, 8.662, 5.038], [8.076, 6.075, 6.315], [2.578, 8.879, 5.377], [1.52, 6.485, 5.288], [8.101, 0.973, 5.79], [6.662, 10.221, 13.208], [1.672, 7.383, 11.484], [9.221, 7.547, 10.943], [2.34, 6.892, 15.458], [3.565, 8.89, 7.807], [4.25, 2.17, 5.895], [10.479, 0.541, 12.798], [6.322, 0.822, 16.581], [7.567, 5.542, 23.023], [9.6, 0.34, 18.777], [4.855, 5.78, 23.123], [4.037, 9.264, 19.151], [8.036, 6.458, 10.824], [2.408, 0.325, 13.736], [8.698, 3.95, 20.153], [4.972, 1.877, 23.163], [8.879, 0.428, 23.165], [10.314, 4.85, 13.95], [7.982, 2.284, 18.018], [7.72, 10.169, 17.97], [3.643, 4.609, 14.076], [7.636, 7.47, 22.337], [2.073, 3.736, 21.554], [5.933, 7.492, 23.556], [0.653, 3.66, 23.142], [7.883, 6.042, 18.623], [9.156, 6.483, 16.133], [1.824, 5.342, 14.4], [7.161, 8.718, 16.0], [9.639, 2.313, 19.285], [8.918, 1.547, 20.922], [1.328, 2.088, 17.415], [10.229, 9.25, 22.958], [3.551, 7.308, 19.979], [10.735, 9.144, 19.016], [8.753, 8.499, 18.066], [8.212, 5.205, 15.05], [8.696, 8.228, 23.73], [8.982, 6.353, 21.192], [9.845, 5.279, 22.717], [6.362, 2.126, 21.73], [5.977, 2.165, 18.765], [3.386, 2.286, 22.081], [5.565, 5.567, 21.308], [4.325, 0.942, 18.962], [3.001, 5.192, 22.56], [3.65, 0.169, 23.322], [9.154, 9.183, 21.248], [7.057, 4.048, 21.575], [1.954, 10.066, 19.611], [4.066, 9.843, 21.049], [5.856, 8.755, 18.328], [10.928, 6.939, 23.203], [4.844, 9.106, 22.792], [4.464, 5.47, 19.575], [8.065, 1.986, 15.954], [5.302, 3.827, 23.638], [6.163, 0.187, 23.283], [8.69, 3.467, 22.621], [2.965, 4.3, 19.836], [6.551, 6.14, 15.685], [9.636, 5.718, 19.424], [5.928, 3.833, 19.74], [10.056, 1.972, 22.5], [4.623, 2.995, 17.482], [0.877, 0.522, 23.11], [6.886, 0.513, 19.603], [6.845, 7.143, 17.419], [7.499, 0.287, 21.657], [2.418, 8.79, 15.7], [6.976, 3.635, 15.561], [3.548, 7.52, 23.018], [2.358, 0.39, 21.589], [1.708, 4.41, 16.187], [1.965, 6.997, 21.811], [6.47, 8.941, 21.39], [0.929, 2.088, 20.844], [0.707, 5.256, 21.14], [1.507, 8.966, 21.926], [5.077, 6.015, 17.782], [3.661, 2.207, 12.462], [3.705, 1.862, 15.262], [3.841, 4.592, 11.796], [6.048, 9.137, 11.352], [9.549, 8.599, 15.825], [0.884, 8.884, 17.128], [0.458, 7.267, 19.564], [3.343, 9.894, 17.204], [10.471, 4.07, 18.287], [8.485, 1.896, 13.979], [10.1, 2.948, 13.448], [3.27, 1.473, 17.302], [7.75, 5.573, 13.231], [8.406, 0.61, 12.006], [5.903, 4.93, 11.408], [2.358, 6.274, 12.462], [1.591, 2.871, 13.814], [4.947, 4.6, 15.92], [0.81, 9.066, 14.42], [9.839, 3.141, 15.892], [5.913, 9.895, 15.04], [4.241, 8.982, 14.87]]}, "run_times": ["melt and quench of 2 cells with the learned potential PET-MAD, 64 runs (166 atoms): 3,130 to 5,239 s each on 4 vCPUs (AMD EPYC, Intel Xeon).", "r²SCAN relaxation in VASP, 128 runs (166 atoms): 823 to 12,157 s each on 16 vCPUs (AMD EPYC, Intel Xeon).", "HSE06 single point in VASP, 4 runs (166 atoms): 1,653 to 2,322 s each on 16 vCPUs (AMD EPYC, Intel Xeon)."]}